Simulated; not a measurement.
{"formula": "TlInH", "space_group": "P1", "property": "band gap", "method": {"name": "HSE06, without phonons or spin–orbit coupling, but for the values that name the coupling", "program": "dft", "known_error": "In our tests HSE06 closed several narrow gaps, of up to 0.3 eV, and an optical one of 0.75 eV. A zero can also be false where the real crystal has a lower symmetry."}, "values": {"band_gap_eV": 0.0, "band_gap_with_spin_orbit_eV": 0.0}, "structure": {"cell": {"a": 3.367, "b": 3.421, "c": 14.238, "alpha": 82.87, "beta": 83.38, "gamma": 60.91}, "sites": [["Tl", "1a", 0, 0, 0], ["Tl", "1a", 0.1324, 0.1689, 0.5571], ["In", "1a", 0.2626, 0.2861, 0.1905], ["In", "1a", 0.8698, 0.8829, 0.3665], ["H", "1a", 0.388, 0.4209, 0.8054], ["H", "1a", 0.3995, 0.4454, 0.7523]], "relaxed_in": "r²SCAN+rVV10", "starting_structure": "a calculated one from the Alexandria database"}, "ground_state": {"method": "r²SCAN+rVV10", "program": "dft", "energy_above_hull_meV_per_atom": 65, "band_gap_eV": 0.0, "band_gap_with_spin_orbit_eV": 0.0, "magnetic_order": "none"}, "notes_on_the_results": {"notes": ["When HSE06 is made self-consistent with spin–orbit coupling, there is still no gap.", "The remaining notes are on the crystal's structure and ground state.", "The crystal's structure is within 0.1 Å of space group Cm."]}, "run_times": {"this_property": ["HSE06 single point with band energies (6 atoms, 112 k-points, bands at 15 k-points): 12 s on 16 vCPUs (AMD EPYC).", "r²SCAN+SOC single point with band energies (6 atoms, 200 k-points, with a search for the band edges over many further k-points): 28 s on 16 vCPUs (Intel Xeon).", "HSE06+SOC single point with band energies (6 atoms, 112 k-points, bands at 5 k-points): 3.8 min on 16 vCPUs (Intel Xeon).", "r²SCAN single point (6 atoms, 70 k-points): 8 s on 4 vCPUs (AMD EPYC).", "r²SCAN single point (6 atoms, 630 k-points): 8 s on 16 vCPUs (AMD EPYC).", "r²SCAN single point with band energies (6 atoms, 384 k-points, bands at 792 k-points): 10 s on 16 vCPUs (AMD EPYC).", "Together these used 77 vCPU-minutes."]}}